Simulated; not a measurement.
{"property": "XPS core-level shifts at a defect", "host": "Hf₀.₅Zr₀.₅O₂ in hafnia's polar orthorhombic form, with Hf and Zr in alternate (001) planes", "formula": "HfZrO4", "space_group": "Pc", "defect": "Al on a site of Zr", "symbol": "Al_Zr(-1)", "charge": -1, "series": ["Core-level shifts of Al in Hf₀.₅Zr₀.₅O₂ in hafnia's polar orthorhombic form, with Hf and Zr in alternate (001) planes", "Core-level shifts of the host's atoms around a guest on a site of Zr in Hf₀.₅Zr₀.₅O₂ in hafnia's polar orthorhombic form, with Hf and Zr in alternate (001) planes"], "method": "Every value is calculated by DFT, and not measured, in the plane-wave PAW program VASP 6.6.1. The cell has 144 sites, on a lattice from r²SCAN in our DFT code, with one mean-value k-point, a cutoff of 410 eV and the PAW files Al_GW, Hf_sv_GW, O and Zr_sv. The start is the lowest state of this charge in an earlier search of many sites, shapes and spins, in r²SCAN and HSE06. Its relaxation is in the meta-GGA r²SCAN, as a closed shell. That state's bonds, charges and core levels are used to choose at most three atoms, within 5.5 Å of the defect. On that structure, r²SCAN, the screened hybrid HSE06 and the GGA PBEsol give each one's binding energy as the difference of two total energies (ΔSCF), without and with a whole core hole. Its electron leaves the cell, the valence electrons relax, and the atoms and the other core electrons are held. The hole has no spin, and there is no spin–orbit coupling. Such an energy holds a constant of the PAW file, so only its shift is given, from a reference in the same supercell. Our own code aligns each cell with the perfect one by its far atoms' core levels, and takes out the potential of a charged defect's images, as Kumagai and Oba's point charges (Phys. Rev. B 89, 195205) in the crystal's calculated static permittivity. Bader charges are from critic2, with the smooth valence density summed in the whole density's basins, so they can differ from all-electron ones. The warm-ups start from neutral atoms' density, which in a charged cell draws a harmless warning from VASP's mixer (BRMIX).", "definitions": "A positive shift is to a higher binding energy. It's that between two peaks of one sample, with one Fermi level, in the limit of few defects. A defect that moves the Fermi level also moves all the peaks together, which isn't counted. A charged defect's own potential is counted, with no screening by free carriers or by a nearby defect of the other sign. The initial-state part is from the Kohn–Sham core level in the ground state, and the screening part is the rest, which is negative where the electrons screen the hole better than at the reference. The final state is the one that an SCF with a closed shell reached, and there are no satellites, widths or intensities. Few atoms lie beside a dilute defect, so a shift doesn't show that its peak could be seen. A small v is a vacancy.", "lab_check": "This method missed its lab check, whose mark was a mean miss of 25%. On 36 shifts of a host's atom with one or two known bonds changed, r²SCAN's mean miss was 0.63 eV, or 56% of the measured shifts' mean size (59% in HSE06 and 52% in PBEsol). Of the 34 that were measured at 0.3 eV or more, it gave 33 the right sign and 1 almost no shift, but it gave the smaller shift of Si–H in silicon the wrong sign. All are lines of O, C, Si, Ge or As, so no metal's line was checked, and none was measured at a lone defect in a bulk crystal. They are of the same bond at a surface, at an interface or in a film, where its strain, screening and charge differ. Our shift was too large in 13 of the 14 where our defect was charged (mostly O–H), and too small in 15 of the 22 where it was neutral. On 6 shifts between two forms of a guest, mostly in heavily doped or implanted samples, r²SCAN's mean miss was 2.55 eV (89%), with every sign right. Most of that miss is from two shifts in SiO₂ between forms of opposite charge, which it made about 2.5 times too large.", "known_error": "In our tests in r²SCAN, a cell about twice as large moved 35 shifts at 16 charged defects by a mean 0.02 eV (1.5% of their mean size) and at most 0.08, and 12 shifts at 6 neutral ones by a mean 0.04 eV (6%) and at most 0.15, at a deep defect in silicon. A cutoff of 600 eV with harder PAW files for the light elements moved 20 shifts by a mean 0.01 eV (0.7%). Like atoms' core levels in the perfect cells differ by up to 0.04 eV, and mostly by under 0.01, so a shift of under 0.1 eV means little. Searching 61 defects again, with three times the random moves, found a lower state at 7 of their 183 stable charges (4%).", "notes": ["In our tests on a few gas molecules, the frozen core of this PAW file for Al put two Al 2p shifts a mean 0.15 eV (12%) off all-electron ΔSCF's in PySCF."], "lines": [{"line": "Al 2p", "atom": "Al1", "which": "the defect's own Al", "neighbours_in_r²SCAN": "6 O at 1.90 to 2.11 Å", "Bader_charge_in_r²SCAN_e": 2.52, "against": "the line of Al_Hf(-1) in the same crystal", "shift_eV": {"r²SCAN": 0.01, "HSE06": 0.01, "PBEsol": 0.01}, "agreement_between_methods": "The three methods agree that it's within 0.1 eV of zero. They span 0.00 eV.", "parts_in_r²SCAN_eV": {"initial_state": 0.0, "screening": 0.01}, "alignment_and_images_included_in_r²SCAN_eV": -0.01, "reference_sites_in_r²SCAN": [{"neighbours": "6 O at 1.89 to 2.12 Å", "Bader_charge_e": 2.52}]}, {"line": "O 1s", "atom": "O6", "which": "the O whose bonds the defect changes most, or one of several such, which is on or near a site of its own, 2.0 Å from the nearest part of the defect", "neighbours_in_r²SCAN": "1 Al at 2.04 Å, 2 Hf at 2.09 to 2.22 Å and 1 Zr at 2.37 Å", "Bader_charge_in_r²SCAN_e": -1.42, "against": "the line of O on the same kind of site in the perfect crystal", "shift_eV": {"r²SCAN": -0.48, "HSE06": -0.52, "PBEsol": -0.47}, "shift_from_the_mean_line_of_all_its_sites_eV": {"r²SCAN": -0.26, "HSE06": -0.29, "PBEsol": -0.25}, "agreement_between_methods": "The three methods agree on the sign. They span 0.05 eV, or 10% of their mean size.", "parts_in_r²SCAN_eV": {"initial_state": -0.53, "screening": 0.05}, "alignment_and_images_included_in_r²SCAN_eV": -0.23, "reference_sites_in_r²SCAN": [{"is_this_atom's": true, "share": 0.25, "neighbours": "2 Hf at 2.12 to 2.24 Å and 2 Zr at 2.15 to 2.26 Å", "Bader_charge_e": -1.34, "shift_from_the_mean_eV": 0.21}, {"share": 0.25, "neighbours": "2 Hf at 2.13 to 2.25 Å and 2 Zr at 2.13 to 2.26 Å", "Bader_charge_e": -1.34, "shift_from_the_mean_eV": 0.23}, {"share": 0.25, "neighbours": "2 Hf at 2.04 to 2.13 Å and 1 Zr at 2.17 Å", "Bader_charge_e": -1.32, "shift_from_the_mean_eV": -0.22}, {"share": 0.25, "neighbours": "2 Zr at 2.04 to 2.16 Å and 1 Hf at 2.13 Å", "Bader_charge_e": -1.32, "shift_from_the_mean_eV": -0.22}]}, {"line": "O 1s", "atom": "O8", "which": "of the O at and around the defect, the one with the largest initial-state shift, which is on or near a site of its own, 2.8 Å from the nearest part of the defect", "neighbours_in_r²SCAN": "1 Zr at 2.02 Å and 2 Hf at 2.02 to 2.12 Å", "Bader_charge_in_r²SCAN_e": -1.27, "against": "the line of O on the same kind of site in the perfect crystal", "shift_eV": {"r²SCAN": -0.67, "HSE06": -0.72, "PBEsol": -0.63}, "shift_from_the_mean_line_of_all_its_sites_eV": {"r²SCAN": -0.46, "HSE06": -0.49, "PBEsol": -0.41}, "agreement_between_methods": "The three methods agree on the sign. They span 0.09 eV, or 13% of their mean size.", "parts_in_r²SCAN_eV": {"initial_state": -0.74, "screening": 0.07}, "alignment_and_images_included_in_r²SCAN_eV": -0.23, "reference_sites_in_r²SCAN": [{"is_this_atom's": true, "share": 0.25, "neighbours": "2 Hf at 2.12 to 2.24 Å and 2 Zr at 2.15 to 2.26 Å", "Bader_charge_e": -1.34, "shift_from_the_mean_eV": 0.21}, {"share": 0.25, "neighbours": "2 Hf at 2.13 to 2.25 Å and 2 Zr at 2.13 to 2.26 Å", "Bader_charge_e": -1.34, "shift_from_the_mean_eV": 0.23}, {"share": 0.25, "neighbours": "2 Hf at 2.04 to 2.13 Å and 1 Zr at 2.17 Å", "Bader_charge_e": -1.32, "shift_from_the_mean_eV": -0.22}, {"share": 0.25, "neighbours": "2 Zr at 2.04 to 2.16 Å and 1 Hf at 2.13 Å", "Bader_charge_e": -1.32, "shift_from_the_mean_eV": -0.22}]}], "structure_in_r²SCAN": {"shape": "One Al lies on a 7-fold site of Zr, with 6 O at 1.90 to 2.11 Å.", "largest_force_eV_per_Å": 0.03, "triplet_above_the_closed_shell_at_this_structure_and_k_point_eV": 4.6, "nearest_and_most_shifted_atoms": {"columns": "atom, x, y and z (Å from the defect's middle), Bader charge (e), and initial-state shift (eV; Al 2p, Hf 4f, O 1s and Zr 3d) from its own site in the perfect crystal, or for one of the defect's own atoms from its reference", "rows": ["Al1 0.000 0.000 0.000 +2.52 +0.00", "O2 -0.402 -0.908 1.625 -1.41 -0.32", "O3 0.998 -1.399 -0.844 -1.43 -0.42", "O4 -1.570 -0.870 -0.827 -1.39 -0.34", "O5 1.449 1.026 0.955 -1.42 -0.43", "O6 -0.708 1.349 -1.363 -1.42 -0.53", "O7 -1.094 1.420 1.108 -1.38 -0.27", "O8 1.961 1.303 -1.594 -1.27 -0.74", "Hf9 -2.138 0.120 2.379 +2.65 -0.19", "O10 2.246 -1.583 1.703 -1.31 -0.10", "Hf11 -2.057 0.122 -2.637 +2.65 -0.15", "Hf12 0.495 2.401 2.286 +2.65 -0.16", "Zr13 -2.408 2.470 -0.146 +2.66 -0.10", "Hf14 0.481 -2.564 2.379 +2.65 -0.18", "Zr15 -2.444 -2.558 -0.146 +2.66 -0.21", "O16 -0.398 -0.910 -3.472 -1.32 -0.10", "Zr17 2.822 2.464 -0.186 +2.66 -0.43", "Hf18 3.172 0.148 -2.719 +2.65 -0.35"]}, "references": {"Al_Hf(-1)": "One Al lies on a 7-fold site of Hf, with 6 O at 1.89 to 2.12 Å."}, "primitive_cell_Å": ["0.0000 5.0511 0.0000", "-0.0077 0.0000 5.0781", "5.2654 0.0000 -0.0080"], "supercell_matrix": [[-2, 1, -1], [1, -2, -1], [-1, -2, 1]], "nearest_image_Å": 12.5}, "run_times": ["r²SCAN relaxation in VASP, with core levels and a triplet's single point, 2 runs (144 atoms): 865 to 996 s each on 16 vCPUs (AMD EPYC).", "r²SCAN relaxation of the perfect cell in VASP, with core levels (144 atoms): 748 s on 16 vCPUs (AMD EPYC).", "r²SCAN single point in VASP, and its Bader charges in critic2, 3 runs (144 atoms): 195 to 247 s each on 16 vCPUs (AMD EPYC, Intel Xeon).", "r²SCAN single points without a core hole and with each, in VASP, from a semilocal warm-up, 3 runs (144 atoms): 366 to 1,071 s each on 16 vCPUs (AMD EPYC).", "HSE06 single point without a core hole, in VASP, from a semilocal warm-up, 3 runs (144 atoms): 1,276 to 1,790 s each on 16 vCPUs (AMD EPYC, Intel Xeon).", "HSE06 single point with a core hole, in VASP, from a semilocal warm-up, 8 runs (144 atoms): 873 to 1,672 s each on 16 vCPUs (AMD EPYC, Intel Xeon).", "PBEsol single points without a core hole and with each, in VASP, from a semilocal warm-up, 3 runs (144 atoms): 247 to 459 s each on 16 vCPUs (AMD EPYC, Intel Xeon).", "PBEsol single point without a core hole, in VASP, from a semilocal warm-up (144 atoms): 122 s on 16 vCPUs (AMD EPYC)."]}